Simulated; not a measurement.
{"formula": "Ba2Ag2Au", "space_group": "C2/m", "property": "relaxed structure and formation energy", "method": {"name": "r²SCAN", "program": "dft", "known_error": "On alloys and other crystals with few anions or none in our tests, it missed measured formation enthalpies by 0.05 eV per atom and volumes by 1.5% on average. Its competing phases and elements may have used any of our builds. Put on one zero, their energies agreed within 0.13 meV per atom in nine of ten, but about one magnetic run in fifty ended in another state."}, "notes": ["A learned potential took the relaxation's first steps, and DFT finished it. No distortion of lower symmetry was looked for, except any that an order of spins or orbitals brings, so the crystal may be unstable against one.", "The values with spin–orbit coupling rest on a further run, with no atom moved. All the others leave it out.", "The hull is built from a list of measured and predicted phases of these elements, in the same method. Most of those were relaxed by a learned potential and then loosely by DFT, which in a few left the potential's cell as it was.", "In our tests the cohesive energies of 22 transition metals missed by 0.4 eV per atom on average, and a compound carries its elements' errors in proportion.", "The states at the Fermi level are averaged over about 0.1 eV.", "A label such as Ba1 counts that element's sites, in the structure's order.", "The formation energy is relative to bcc Ba, fcc Ag and fcc Au.", "Our list of phases has no other structure of this formula, so none was compared."], "values": {"formation_energy_eV_per_atom": -0.459, "energy_above_hull_meV_per_atom": 31, "cohesive_energy_eV_per_atom": 3.11, "band_gap_eV": 0.0, "states_at_fermi_level_per_eV_per_atom": 0.58, "unenhanced_sommerfeld_coefficient_mJ_per_K2_per_mol_of_atoms": 1.38, "density_g_per_cm3": 7.11, "volume_Å3_per_atom": 32.11, "magnetic_order": "none", "formation_energy_with_spin_orbit_eV_per_atom": -0.456, "band_gap_with_spin_orbit_eV": 0.0, "states_at_fermi_level_with_spin_orbit_per_eV_per_atom": 0.59, "dimensions_of_bonding": 3, "is_polar": false, "nearest_neighbours_Å": {"Ag–Ag": 2.75, "Ag–Au": 2.81, "Ba–Au": 3.39, "Ba–Ag": 3.42}, "neighbours": {"Ba1": "2 Au at 3.39 Å, 6 Ag at 3.42 to 3.58 Å and 4 Ba (1 at 4.25, 1 at 4.27 and 2 at 4.36 Å)", "Ba2": "7 Ag at 3.46 to 3.75 Å and 4 Au (2 at 3.46, 1 at 3.61 and 1 at 3.62 Å)", "Ag1": "1 Ag at 2.75 Å, 2 Au at 2.81 Å and 6 Ba at 3.42 to 3.56 Å", "Ag2": "1 Au at 2.87 Å, 1 Ag at 2.94 Å (Au–Ag–Ag 112°) and 7 Ba at 3.44 to 3.75 Å", "Au": "3 Ag (2 at 2.81 and 1 at 2.87 Å) and 6 Ba at 3.39 to 3.62 Å"}, "lowest_mixture_of_other_formulas": [{"formula": "BaAg2", "space_group": "P6/mmm", "share_of_atoms": 0.6, "formation_energy_eV_per_atom": -0.291, "structure_is_from": "the Materials Project"}, {"formula": "BaAu", "space_group": "Pnma", "share_of_atoms": 0.4, "formation_energy_eV_per_atom": -0.789, "structure_is_from": "the Materials Project"}], "energy_above_that_mixture_meV_per_atom": 31}, "structure": {"cell": {"a": 12.08, "b": 4.751, "c": 12.661, "beta": 117.89}, "sites": [["Ba", "4i", 0.0856, 0, 0.3866], ["Ba", "4i", 0.3043, 0, 0.8619], ["Ag", "4i", 0.0455, 0, 0.9185], ["Ag", "4i", 0.3809, 0, 0.3883], ["Au", "4i", 0.4215, 0, 0.1822]], "relaxed_in": "r²SCAN", "before_relaxation": {"source": "a calculated one from the Alexandria database", "space_group": "C2/m", "cell": {"a": 12.217, "b": 4.792, "c": 12.817, "beta": 118.29}, "sites": [["Ba", "4i", 0.0847, 0, 0.387], ["Ba", "4i", 0.305, 0, 0.8609], ["Ag", "4i", 0.0463, 0, 0.9189], ["Ag", "4i", 0.3779, 0, 0.3879], ["Au", "4i", 0.4193, 0, 0.1822]]}}, "notes_on_the_results": {"notes": ["The BaAg₂ in the mixture lies 7 meV per atom below a measured form, which is in space group Imma (COD 2009180).", "The relaxed crystal is itself among the listed phases, one from Alexandria.", "No lower state came from starting with parallel spins."]}, "run_times": {"relaxation_and_ground_state": ["The learned potential PET-MAD, first guess at the structure, which DFT may not use (10 atoms): 13 s on 4 vCPUs (AMD EPYC).", "r²SCAN single point, 2 runs (10 atoms): 21 s (120 k-points, light settings) and 24 s (36 k-points, spin-polarised) on 4 vCPUs (AMD EPYC).", "r²SCAN single point, 3 runs (10 atoms): from 11 s (120 k-points, spin-polarised, light settings) to 17 s (384 k-points) on 16 vCPUs (AMD EPYC), summing to 43 s.", "r²SCAN relaxation (10 atoms, 128 k-points, 5 steps): 14 s on 16 vCPUs (AMD EPYC).", "r²SCAN single point with band energies (10 atoms, 144 k-points, bands at 241 k-points): 27 s on 16 vCPUs (AMD EPYC).", "r²SCAN single point with density of states (10 atoms, 64 k-points, 512-point k-mesh for the density of states): 17 s on 16 vCPUs (AMD EPYC).", "r²SCAN+SOC single point with density of states (10 atoms, 64 k-points, 512-point k-mesh for the density of states): 49 s on 16 vCPUs (AMD EPYC).", "Together these used 44 vCPU-minutes."]}}